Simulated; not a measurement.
{"formula": "BaZn2F6", "space_group": "P-31m", "property": "band gap under pressure", "method": {"name": "r²SCAN, from cells of slightly less and more volume with the shape and atoms relaxed, at 0 K", "program": "dft", "known_error": "In our tests of r²SCAN on nine mostly stiff crystals without moments, the gap's dE/d ln V was on average 1.0 eV from the measured one and its dE/dP 7 meV per GPa, though a soft crystal's error per GPa can be many times that."}, "notes": ["The remaining notes are on the crystal's structure and ground state.", "The gap of a halide in r²SCAN is typically 25 to 35% too narrow, by our tests."], "values": {"gap_slope_with_pressure_meV_per_GPa": 31.8, "gap_slope_with_log_volume_eV": -2.1, "least_direct_gap_slope_with_log_volume_eV": -2.35, "hydrostatic_bulk_modulus_GPa": 65.9}, "structure": {"cell": {"a": 5.37, "c": 5.565}, "sites": [["Ba", "1a", 0, 0, 0], ["Zn", "2d", "1/3", "2/3", 0.5], ["F", "6k", 0.3799, 0, 0.2948]], "relaxed_in": "r²SCAN", "starting_structure": "a calculated one from the Alexandria database"}, "ground_state": {"method": "r²SCAN", "program": "dft", "energy_above_hull_meV_per_atom": 24, "band_gap_eV": 5.37, "magnetic_order": "none"}, "notes_on_the_results": {"notes": ["With 2% less and more volume (steps of 0.02 in ln V), and the shape and atoms relaxed, the pressure changes by +1.36 and −1.28 GPa, which is a bulk modulus of 65.9 GPa. Each 1% of volume changes a by 0.25% and c by 0.50%.", "The r²SCAN gap changes by +41 meV when squeezed and by −43 meV when stretched, so dE/d ln V is −2.10 eV and dE/dP is 31.8 meV per GPa.", "The least direct gap changes by +46 meV when squeezed and by −48 meV when stretched, so its dE/d ln V is −2.35 eV and its dE/dP is 35.8 meV per GPa."]}, "run_times": {"this_property": ["r²SCAN relaxation in a fixed cell, 7 runs (9 atoms, 7×7×7 k-mesh): from 5 s to 9 s (both of those: 4 steps) on 16 vCPUs (AMD EPYC), summing to 49 s.", "r²SCAN single point with band energies, 3 runs (9 atoms, 81 k-points, bands at 40 k-points): 8 to 10 s each on 4 vCPUs (AMD EPYC), summing to 27 s.", "Together these used 15 vCPU-minutes."]}}